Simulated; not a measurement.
{"formula": "HgO", "space_group": "P3_221", "property": "core-level shift in X-ray photoemission", "of": {"line": "Hg 4f", "reference": "mercury, in space group 166"}, "method": {"name": "r²SCAN without spin–orbit coupling, with a core electron taken out of one atom in a supercell of 54 atoms, and the valence electrons relaxed (ΔSCF). Our own script subtracts the reference crystal's result", "program": "VASP 6.6.1, with our DFT code and pydefect 0.10.1 for a charged supercell's images", "known_error": "In our tests on 16 lines of oxides with a gap, 11 shifts were 0.4 to 1.5 eV above the measured ones, by 1.1 on average, and the others, which were Ti's and those of the narrow-gap Bi₂O₂Se, were up to 0.8 below them."}, "notes": ["The hole leaves the supercell charged. The screening part includes a correction of +0.38 eV for its periodic images, with the electrons' permittivity of 5.3 to 6.5 that our DFT code gives in r²SCAN.", "Counted from the valence band's top, as the known error's measurements of such crystals are too, a shift tells as much of that top as of the atom's charge. Counted from the Fermi level, as most spectra are, the line would lie higher by up to that top's real distance from the conduction band. The top is r²SCAN's, whose error differs between kinds of state, so a small shift between two crystals with unlike tops may be the functional's.", "A positive shift is a higher binding energy than the reference's. The initial-state part is from the level's depth in the ground state, and the screening part is positive where the hole is screened less well than in the reference. Satellites, vibrations and surfaces are left out.", "The level's depth is from the crystal's own cell, and the screening part from two runs of the supercell with the same settings, with the hole and without. There the hole's atom is a species of its own, and the others may have softer PAW files.", "The reference was calculated at its measured structure.", "The remaining notes are on the crystal's structure and ground state.", "The gap in r²SCAN+rVV10 is typically 20 to 30% too narrow, by our tests."], "values": {"binding_energy_from_the_valence_band_top_eV": 98.94, "binding_energy_shift_eV": -0.96, "initial_state_part_eV": -1.88, "screening_part_eV": 0.92, "counted_from": "the valence band's top", "reference_counted_from": "the Fermi level"}, "structure": {"cell": {"a": 3.567, "c": 8.733}, "sites": [["Hg", "3a", 0.2426, 0, "2/3"], ["O", "3b", 0.5371, 0, "1/6"]], "relaxed_in": "r²SCAN+rVV10", "starting_structure": "a calculated one from the Materials Project"}, "ground_state": {"method": "r²SCAN+rVV10", "program": "our DFT code", "energy_above_hull_meV_per_atom": 0, "magnetic_order": "none"}, "run_times": {"this_property": ["Our DFT code, r²SCAN DFPT permittivity and Born charges with their ground state (6 atoms, 243 k-points, 243-point k-mesh for the density and further k-points of its own for the field's response): 13 s on 16 vCPUs (AMD EPYC).", "pydefect, image-charge correction: 2 s on 4 vCPUs (AMD EPYC).", "Its runs, timed or not, include those on its reference."]}}